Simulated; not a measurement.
{"formula": "V4WFe5", "space_group": "P4/mmm", "property": "Bader charges", "method": {"name": "r²SCAN, with Bader's analysis of the density", "program": "our DFT code", "known_error": "In our tests on over 100 crystals, our DFT code's and VASP's mean charges of an element differed by 0.01 e in the median, and by about 0.3 e at most, in perchlorates, where our DFT code's match a calculation with all the electrons."}, "notes": ["Sites are numbered by element in the order of the structure's list, and are given only where an element's atoms differ by 0.05 e or more.", "A Bader charge is not an oxidation state: in a salt it's usually smaller, and in an alloy it also counts how the atoms share the space.", "Our own script averages the atoms' charges, and gives any maximum of the density on a bond between two like atoms of a non-metal or metalloid to those atoms.", "Electrons between the atoms, as in an electride, count as an atom's unless the density has a maximum there.", "The values leave out spin–orbit coupling.", "The remaining notes are on the crystal's structure and ground state.", "r²SCAN puts the magnetic metals Cr, Fe and Co too low in energy beside many of their compounds, so one that has been made can seem unstable, most of all where that element is among its competing phases.", "r²SCAN can give a metal moments that are too large, or that the real one lacks, and can choose the wrong order."], "values": {"mean_charges_e": {"V": 0.81, "W": 0.05, "Fe": -0.66}, "charges_of_unlike_sites_e": {"Fe1": -0.8, "Fe2": -0.45, "Fe3": -0.8}, "mean_basin_volumes_Å3": {"V": 10.6, "W": 16.3, "Fe": 13.9}}, "structure": {"cell": {"a": 2.948, "c": 14.799}, "sites": [["V", "2g", 0, 0, 0.2027], ["V", "2g", 0, 0, 0.4009], ["W", "1a", 0, 0, 0], ["Fe", "1d", 0.5, 0.5, 0.5], ["Fe", "2h", 0.5, 0.5, 0.1077], ["Fe", "2h", 0.5, 0.5, 0.3017]], "relaxed_in": "r²SCAN", "starting_structure": "a calculated one from the Alexandria database"}, "ground_state": {"method": "r²SCAN", "program": "our DFT code", "energy_above_hull_meV_per_atom": 120, "magnetic_order": "ferrimagnetic"}, "run_times": {"this_property": ["Our DFT code, r²SCAN single point with Bader charges (10 atoms, 676 k-points, spin-polarised): 90 s on 4 vCPUs (AMD EPYC)."]}}